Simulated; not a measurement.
{"formula": "ThMg3Rh4", "space_group": "R-3m", "property": "Bader charges", "method": {"name": "r²SCAN, with Bader's analysis of the density", "program": "our DFT code", "known_error": "In our tests on over 100 crystals, our DFT code's and VASP's mean charges of an element differed by 0.01 e in the median, and by about 0.3 e at most, in perchlorates, where our DFT code's match a calculation with all the electrons."}, "notes": ["Sites are numbered by element in the order of the structure's list, and are given only where an element's atoms differ by 0.05 e or more.", "A Bader charge is not an oxidation state: in a salt it's usually smaller, and in an alloy it also counts how the atoms share the space.", "Our own script averages the atoms' charges, and gives any maximum of the density on a bond between two like atoms of a non-metal or metalloid to those atoms.", "Electrons between the atoms, as in an electride, count as an atom's unless the density has a maximum there.", "The values leave out spin–orbit coupling."], "values": {"mean_charges_e": {"Th": 1.45, "Mg": 1.57, "Rh": -1.54}, "charges_of_unlike_sites_e": {"Rh1": -1.68, "Rh2": -1.41}, "mean_basin_volumes_Å3": {"Th": 19.5, "Mg": 5.5, "Rh": 24.5}}, "structure": {"cell": {"a": 4.56, "c": 22.361}, "sites": [["Th", "3a", 0, 0, 0], ["Mg", "3b", 0, 0, 0.5], ["Mg", "6c", 0, 0, 0.2404], ["Rh", "6c", 0, 0, 0.123], ["Rh", "6c", 0, 0, 0.3789]], "relaxed_in": "r²SCAN", "starting_structure": "a calculated one from the Alexandria database"}, "ground_state": {"method": "r²SCAN", "program": "our DFT code", "energy_above_hull_meV_per_atom": 0, "magnetic_order": "none"}, "run_times": {"this_property": ["Our DFT code, r²SCAN single point with Bader charges (8 atoms, 864 k-points): 31 s on 4 vCPUs (Intel Xeon)."]}}